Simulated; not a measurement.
{"formula": "La2SI2", "space_group": "R-3m", "property": "electric field gradients and quadrupole couplings", "method": {"name": "r²SCAN+rVV10", "program": "dft", "known_error": "In our tests on 74 crystals, 83 quadrupole couplings of various elements lay typically 10% from the measured ones, and within 25% four times in five, though small ones can be far off."}, "notes": ["The gradients are for atoms at rest. Vzz is the tensor's principal value of largest size. A coupling is the size of eQVzz/h, for the isotope's tabulated quadrupole moment Q (Stone, IAEA, INDC(NDS)-0833, 2021).", "Spin–orbit coupling is left out, which can move the gradients at and beside I. In our tests it moved some heavy elements' by next to nothing, and Bi's in Bi₂Se₃ by over half."], "caution": "Some of these results are doubtful; see the notes after them.", "structure": {"cell": {"a": 4.282, "c": 32.167}, "sites": [["La", "6c", 0, 0, 0.3807], ["S", "3a", 0, 0, 0], ["I", "6c", 0, 0, 0.2194]], "relaxed_in": "r²SCAN+rVV10", "starting_structure": "a calculated one, made by putting other elements into a structure from the Materials Project or the Crystallography Open Database and relaxing it with the learned potential PET-OMat"}, "values": {"sites": {"La": {"Vzz_1e21_V_per_m2": -0.01}, "S": {"Vzz_1e21_V_per_m2": 0.11, "asymmetry": 0.0, "isotope": "33S", "quadrupole_coupling_size_MHz": 0.184, "highest_NQR_line_MHz": 0.092}, "I": {"Vzz_1e21_V_per_m2": 3.13, "asymmetry": 0.0, "Vzz_axis": "along c", "isotope": "127I", "quadrupole_coupling_size_MHz": 52.1, "highest_NQR_line_MHz": 15.6}}}, "ground_state": {"method": "r²SCAN+rVV10", "program": "dft", "energy_above_hull_meV_per_atom": 0, "magnetic_order": "none"}, "notes_on_the_results": {"notes": ["By Löwdin's projections, I's p orbital along the axis of Vzz holds 1.74 electrons, and the two across it 1.75 each on average. These counts move charge from anions to cations, so they compare only between sites with like neighbours, and to about 0.03 electron. In our tests an imbalance of under 0.2 electron followed the gradient poorly.", "At La and S, a coarser mesh of k-points may change the gradient by up to a quarter, or by 0.04 × 10²¹ V/m² where it is small.", "At La the asymmetry comes out as 0.00, and 139La's coupling and highest NQR line as 0.052 and 0.011 MHz. Only Vzz is given as a value, and it shows only that the gradient is near zero, since in a metal so small a one may be mostly the k-mesh's noise."]}, "run_times": {"this_property": ["r²SCAN+rVV10 single point with electric field gradients, 2 runs (5 atoms): 7 s (2,700 k-points) and 11 s (1,250 k-points) on 16 vCPUs.", "r²SCAN+rVV10 single point (5 atoms, 675 k-points): 24 s on 4 vCPUs (Intel Xeon).", "Together these used 6.4 vCPU-minutes."]}}